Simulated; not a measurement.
{"formula": "HfCoSb", "space_group": "F-43m", "property": "the elastic constants, and the bulk, shear and Young's moduli", "method": {"name": "small strains, starting from the crystal as relaxed in RPBE", "program": "our DFT code", "run_in": "RPBE", "as_run": ["Our DFT code strained the relaxed crystal, in RPBE."], "in_general": "The cell is strained slightly along each independent direction, its atoms are relaxed, and the elastic constants are read from the stresses, in the ground state's own method and magnetic order. The moduli are Hill's means for a dense polycrystal at 0 K. They say how a perfect crystal gives at first, and nothing of when it yields or breaks. Our DFT code, VASP or ABINIT gives the forces and stresses, and our own scripts fit the constants to them. Outside our DFT code they also relax the atoms, and they correct VASP's stress for its cutoff."}, "notes": ["Our DFT code strained the relaxed crystal, in RPBE."], "values": {"bulk_modulus_in_GPa": 132, "shear_modulus_in_GPa": 79, "Young's_modulus_in_GPa": 197}, "structure": {"cell": {"a": 6.115}, "sites": [["Hf", "4a", 0, 0, 0], ["Co", "4c", 0.25, 0.25, 0.25], ["Sb", "4b", 0.5, 0.5, 0.5]], "relaxed_in": "RPBE", "starting_structure": "a calculated one from the Open Quantum Materials Database"}, "notes_on_the_results": {"notes": ["Elastic constants in GPa (atoms relaxed under strains of about 1%): C₁₁ = 257, C₁₂ = 69.8, C₄₄ = 70.0.", "A polycrystal, by Hill's mean: bulk modulus 132 GPa, shear modulus 78.6 GPa, Young's modulus 197 GPa, Poisson's ratio 0.25."]}, "run_times": {"this_calculation": ["Our DFT code, RPBE relaxation in a fixed cell for the elastic constants, 2 runs (3 atoms, 7×7×7 k-mesh): 7 s (3 steps) and 7 s (4 steps) on 4 vCPUs (AMD EPYC)."]}}